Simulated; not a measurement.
{"formula": "La5Ir2", "space_group": "C2/c", "property": "vacancy", "of": {"defect": "Ir vacancy", "charge": 0}, "method": {"name": "r²SCAN supercell, relaxed in a fixed cell", "program": "dft", "known_error": "In 25 pure metals the vacancy's energy was 0.3 eV from the measured one on average and up to 1.1 eV off; no alloy or metallic compound was checked, and of magnetic compounds only two oxides, whose O vacancies were 0.3 and 0.9 eV too high."}, "notes": ["It is in a ferromagnetic supercell of 56 atoms that repeats every 10.1 Å.", "In the compound the chemical potential of Ir is at most its element's, and wherever it is lower, the vacancy costs less by as much.", "The values leave out spin–orbit coupling."], "caution": "The crystal's structure or ground state is in some doubt; see the notes after the results.", "structure": {"cell": {"a": 17.014, "b": 6.845, "c": 7.393, "beta": 94.97}, "sites": [["La", "4e", 0, 0.0736, 0.25], ["La", "8f", 0.0912, 0.3935, 0.9095], ["La", "8f", 0.2157, 0.064, 0.3294], ["Ir", "8f", 0.1126, 0.2097, 0.5812]], "relaxed_in": "r²SCAN", "starting_structure": "a calculated one from the Materials Project"}, "values": {"formation_energy_with_its_atom_put_in_its_element_eV": 2.42, "the_same_with_no_atom_moved_eV": 2.6, "element_as": "fcc Ir (space group Fm-3m)", "change_of_net_moment_muB": 0.2}, "ground_state": {"method": "r²SCAN", "program": "dft", "energy_above_hull_meV_per_atom": 0, "magnetic_order": "ferromagnetic", "kind_of_order_is_decided_in_this_method": false}, "notes_on_the_results": {"notes": ["Relaxing moves the nearest atoms: 7 La by between 0.08 Å inwards and 0.14 Å outwards.", "A learned potential (PET-OMat) gave DFT its first guess, and found no other low minimum by pushing the atoms around this vacancy.", "The remaining notes are on the crystal's structure and ground state.", "The magnetic order is undecided, since the lowest states are too close to rank with confidence. DFT often gives a metal weak moments that the real one lacks, so this one's may not be real."]}, "run_times": {"this_property": ["The learned potential PET-OMat, relaxations of a supercell with a vacancy (55 atoms, 1 defect position): 22 s on 16 vCPUs (AMD EPYC).", "r²SCAN relaxation in a fixed cell, 2 runs (12 k-points, spin-polarised, 5 steps): 8.8 min (56 atoms) and 14 min (55 atoms) on 16 vCPUs (AMD EPYC).", "r²SCAN single point, 3 runs (spin-polarised): from 68 s (14 atoms, 48 k-points) to 9.0 min (14 atoms, 384 k-points) on 16 vCPUs (AMD EPYC), summing to 19 min.", "r²SCAN single point, 2 runs (96 k-points, spin-polarised): 14 min (56 atoms) and 24 min (55 atoms) on 32 vCPUs (AMD EPYC).", "Together these used 32 vCPU-hours.", "Its runs, timed or not, include those on the perfect crystal, but not any shared ones behind its element's energy."]}}